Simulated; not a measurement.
{"defect": "Te in place of Si", "place": "2.1 Å into the Si₀.₇₅Ge₀.₂₅ from interface 1, the (001) interface of Si₀.₇₅Ge₀.₂₅ under Si", "stack": "Si₀.₇₅Ge₀.₂₅ on Si(001)", "series": ["an impurity on one Si site of Si₀.₇₅Ge₀.₂₅ (at atom Si102) in a stack of Si₀.₇₅Ge₀.₂₅ on Si(001), by its element"], "model": "The clean cell has 240 atoms and is 12.2 × 12.2 Å in the plane. It repeats 17 Å of Si₀.₇₅Ge₀.₂₅ and 16 Å of Si, with no vacuum. The cell is a coherent (001) superlattice of 17 Å of Si₀.₇₅Ge₀.₂₅ and 16 Å of Si, with Si's r²SCAN lattice constant in the plane (a = 5.444 Å). The Si₀.₇₅Ge₀.₂₅ is compressed by 0.9%. The alloy is quasi-random, with nearly its mean composition in each plane, and its band edges are those of a small cell that was chosen to match larger random ones'. It was built from the ideal lattices, and r²SCAN relaxed its atoms and, with the alloy ordered, its period.", "method": "Plane-wave PAW DFT in our DFT code, with waves that fade out about a cutoff of 510 eV and end at 561, the one k-point (¼, ¼, ¼) and 0.01 eV of Gaussian smearing. The meta-GGA r²SCAN and the screened hybrid HSE06 each relaxed all the atoms, at a fixed lattice. The learned potential PET-MAD, which knows no charge, relaxed 46 starts near this site and proposed 10 forms. Rough neutral single points, and then the relaxed states' orbitals, suggested which charges could be stable with the Fermi level between about -0.2 and 1.1 eV on HSE06's scale below. No charge past ±4 was tried, nor past ±2 in a cell that differs from the clean one only by an O atom or an added H. r²SCAN relaxed the likeliest forms, and some that were built by rule, with the charge +2, +1 or 0. In each charge that it held, it also relaxed any new form among the lowest two that another learned potential found from those forms and 32 or more distortions. That search had two rounds, whose starts and forms are counted together, repeats included. The second had more and other distortions, and handed up to twice as many forms to r²SCAN. Forms in which two of the alloy's own unlike atoms had changed places were dropped, and the lowest were relaxed again with those changed back. HSE06 relaxed the lowest of them and further starts, with the charge +2, +1 or 0. Each charge's lowest state was then solved again, in every functional, with a free spin and a search for lower electronic states. A charge counts only if it stays at the defect. Its periodic images are removed by this study's own solution of Komsa and Pasquarello's model, with a Gaussian charge and a fitted dipole between layers of calculated permittivity, lined up at the far atoms. As a check, HSE06 relaxed each state again in a cell of twice the area, without that search. A layer's band edges are calculated apart, in the same functional on a k-mesh, and lined up by the potential at its inner atoms. They are the bulk material's, and lack a thin layer's confinement, though a monolayer's are those of the lone sheet. A crystal's have r²SCAN's shift from spin–orbit coupling, which nothing else has, and a glass's lie in the tails of its bands. No energy has vibrations or temperature.", "known_errors": "Against 10 measured levels of dangling bonds at Si and SiC under SiO₂, HSE06 was 0.58 eV off on average (28% of the gap). That failed our check, as it did no better between like cases than predicting no change. On Si its +1/0 levels were on average 0.31 eV too low (28%), and its 0/−1 levels 0.13 eV too high (12%). On SiC those of a C adatom over a second-layer C, which may not be the measured centre, were 2.01 eV too high (62%). Against 46 measured levels of main-group defects in bulk crystals, placed in the middle of such stacks' channels, HSE06 gave a value for 43, and was 0.13 eV off on average (7% of the gap). That missed our marks, but beat predicting no change between like cases. Against 24 measured levels of transition metals placed likewise, HSE06 was 0.18 eV off on average (13% of the gap). That passed our check. Against 7 measured valence offsets of heterojunctions, HSE06 was 0.12 eV off on average (23% of their size). That missed our marks, but beat predicting no change between like cases. HSE06's isotropic hyperfine couplings were a median of 22% from 9 measured ones. That missed our marks, but beat predicting no change between like cases. This stack's HSE06 barrier for holes from Si₀.₇₅Ge₀.₂₅ into Si, as a mean over its interfaces, is 0.04 eV (21%) over the median of 4 laboratories' measurements. A 4×4 k-mesh moved r²SCAN's formation energies of seven defects by up to 0.03 eV (about 1%) in a stack on Si that is 12 Å wide, and a Si vacancy's by 0.18 eV (about 5%) in one of 11 Å. The search for forms had one round unless the method says two, and it can miss a lower one, above all in a glass. After one round, a harder search put some charge over 0.1 eV lower in r²SCAN in 18 of 70 random defects, by 0.55 eV on average (19% of those formation energies) and up to 1.3. After two, a third round did so in 8 of 50 others, by 0.47 eV on average (23% of those formation energies) and up to 1.0. A state with fewer than two unpaired electrons had our DFT code's light search for lower electronic states, and its standard one lowered none of 180 such states. In 139 defects, VASP's r²SCAN levels on the same structures differed by 0.02 eV on average (0.8% of the first layer's HSE06 gap).", "conventions": "Edges, levels and orbitals count from each functional's own valence edge of Si₀.₇₅Ge₀.₂₅, where that layer comes nearest to the defect. A formation energy has the Fermi level there, and exchanges atoms with trigonal Te and Si. A solid element has its r²SCAN structure, a dense k-mesh, and no spin unless it's Cr, Mn, Fe, Co or Ni. Atoms keep their numbers in the clean stack. The near atoms' places count from the defect's centre, with z across the layers. Each is at its periodic image nearest that, so a bond may cross the cell's edge. An IAO charge is an atom's charge in our DFT code's intrinsic atomic orbitals. A distortion includes any shift of whole layers against each other, which so small a cell can exaggerate.", "the_site_in_the_clean_stack_in_HSE06": {"atoms": [{"atom": "Si102", "bonds_angstrom": ["Si 2.354", "Si 2.360", "Si 2.360", "Si 2.360"], "bond_angles_degrees": [107.9, 108.9, 109.3, 110.1, 110.3, 110.4], "iao_charge": 0.0}]}, "band_edges_eV": {"HSE06": {"Si₀.₇₅Ge₀.₂₅": {"valence": 0.0, "conduction": 0.91}, "Si": {"valence": -0.26, "conduction": 0.86}}, "HISS": {"Si₀.₇₅Ge₀.₂₅": {"valence": 0.0, "conduction": 1.17}, "Si": {"valence": -0.28, "conduction": 1.12}}, "TASK": {"Si₀.₇₅Ge₀.₂₅": {"valence": 0.0, "conduction": 0.83}, "Si": {"valence": -0.25, "conduction": 0.76}}, "r²SCAN": {"Si₀.₇₅Ge₀.₂₅": {"valence": 0.0, "conduction": 0.57}, "Si": {"valence": -0.24, "conduction": 0.52}}, "G₀W₀ from HSE06, in the bulk crystal, on HSE06's scale, with no like correction to the defect's levels": {"known_error": "G₀W₀'s edges aren't shown to be better than the hybrids'. It has no vertex terms or vibrations, its gap of Si is 1.41 eV, or 26% over the 1.12 measured at room temperature, and a start from r²SCAN made seven crystals' gaps 6 to 15% narrower.", "Si₀.₇₅Ge₀.₂₅": {"valence": -0.55, "conduction": 0.62}, "Si": {"valence": -0.81, "conduction": 0.6}}}, "lowest held charges as the Fermi level rises through the gap of Si₀.₇₅Ge₀.₂₅": {"HSE06": ["+2", "+1", "0"], "HISS": ["+2", "+1", "0"], "TASK": ["+2", "+1", "0"], "r²SCAN": ["+2", "+1", "0"]}, "charge_transition_levels": [{"charges": "+2/+1", "eV": {"HSE06": 0.5, "HISS": 0.75, "TASK": 0.35, "r²SCAN": 0.21}, "against Si₀.₇₅Ge₀.₂₅": {"in the gap": ["HSE06", "HISS", "TASK", "r²SCAN"]}, "in_HSE06": {"both_charges_can_be_the_lowest": true, "mass_weighted_distortion_angstrom_root_u": 0.6, "from the edges of Si₀.₇₅Ge₀.₂₅, eV": {"over_valence": 0.5, "under_conduction": 0.41}, "from the edges of Si, eV": {"over_valence": 0.77, "under_conduction": 0.36}, "at the fixed atoms of charge +2": {"vertical_level_eV": 0.53, "relaxation_energy_eV": 0.03}, "at the fixed atoms of charge +1": {"vertical_level_eV": 0.48, "relaxation_energy_eV": 0.03}, "eV in a cell of twice the area": 0.51}}, {"charges": "+1/0", "eV": {"HSE06": 0.74, "HISS": 1.01, "TASK": 0.63, "r²SCAN": 0.43}, "against Si₀.₇₅Ge₀.₂₅": {"in the gap": ["HSE06", "HISS", "TASK", "r²SCAN"]}, "in_HSE06": {"both_charges_can_be_the_lowest": true, "mass_weighted_distortion_angstrom_root_u": 0.4, "from the edges of Si₀.₇₅Ge₀.₂₅, eV": {"over_valence": 0.74, "under_conduction": 0.17}, "from the edges of Si, eV": {"over_valence": 1.0, "under_conduction": 0.13}, "at the fixed atoms of charge 0": {"vertical_level_eV": 0.73, "relaxation_energy_eV": 0.01}, "eV in a cell of twice the area": 0.78}}], "U = E(q+1) + E(q−1) − 2E(q), in eV, by q": {"+1": {"HSE06": 0.23, "HISS": 0.26, "TASK": 0.28, "r²SCAN": 0.22}}, "charge_states": [{"charge": "+2", "formation_energy_eV": {"HSE06": 1.1, "HISS": 0.78, "r²SCAN": 1.6}, "in_HSE06": {"net_spin_moment_mu_B": 0, "atoms": [{"atom": "Te241", "bonds_angstrom": {"Si117": 2.618, "Si112": 2.623, "Si92": 2.626, "Si97": 2.626}, "bond_angles_degrees": [107.8, 108.7, 109.4, 110.2, 110.4, 110.4], "iao_charge": 0.38}], "new_bonds_angstrom": {"Si92–Te241": 2.63, "Si97–Te241": 2.63, "Si112–Te241": 2.62, "Si117–Te241": 2.62}, "largest_move_of_a_host_atom_angstrom": {"within 5 Å": 0.27, "beyond": 0.04}, "included_correction_for_periodic_images_eV": 0.19, "near_atoms_angstrom": {"Te241": [0.0, -0.02, 0.01], "Si112": [-0.67, 1.99, 1.55], "Si97": [2.04, 0.63, -1.51], "Si92": [-2.02, -0.71, -1.52], "Si117": [0.68, -2.02, 1.56], "Si110": [-1.25, 3.65, 0.01], "Si109": [-3.66, -1.26, 0.04], "Si82": [1.23, 2.42, -2.77], "Si107": [3.7, 1.22, 0.04], "Si90": [-2.47, 1.22, -2.77], "Ge106": [1.23, -3.72, -0.02], "Si122": [1.27, 2.44, 2.8], "Si130": [-2.45, 1.19, 2.85], "Si81": [-1.21, -2.5, -2.81], "Si87": [2.45, -1.29, -2.81], "Si127": [2.49, -1.22, 2.82], "Si121": [-1.23, -2.47, 2.84]}}, "change of HSE06's formation energy in a cell of twice the area, eV": -0.01}, {"charge": "+1", "formation_energy_eV": {"HSE06": 1.61, "HISS": 1.53, "r²SCAN": 1.81}, "in_HSE06": {"net_spin_moment_mu_B": 1, "atoms": [{"atom": "Te241", "bonds_angstrom": {"Si117": 2.633, "Si92": 2.653, "Si97": 2.656, "Si112": 2.664}, "bond_angles_degrees": [107.3, 108.8, 108.8, 109.9, 110.7, 111.3], "iao_charge": 0.3}], "new_bonds_angstrom": {"Si92–Te241": 2.65, "Si97–Te241": 2.66, "Si112–Te241": 2.66, "Si117–Te241": 2.63}, "largest_move_of_a_host_atom_angstrom": {"within 5 Å": 0.31, "beyond": 0.05}, "hirshfeld_spins": {"Si112": 0.09, "Si97": 0.08, "Si92": 0.08, "Si117": 0.05}, "hyperfine_couplings_MHz": [{"atom": "Te241", "isotope": "Te-125", "isotropic": -3837.5, "principal_values": [-3861.7, -3834.3, -3816.7]}, {"atom": "Si112", "isotope": "Si-29", "isotropic": -31.3, "principal_values": [-57.6, -18.3, -18.1]}, {"atom": "Si97", "isotope": "Si-29", "isotropic": -18.3, "principal_values": [-42.3, -6.5, -6.2]}, {"atom": "Si92", "isotope": "Si-29", "isotropic": -15.3, "principal_values": [-37.4, -4.3, -4.2]}], "localised_orbitals": [{"eV": 0.48, "spin": "up", "filling": 1.0, "share_on_the_near_atoms": 0.49, "largest_shares": {"Si112": 0.09, "Si97": 0.08, "Si92": 0.07, "Si117": 0.05}}], "included_correction_for_periodic_images_eV": 0.06, "near_atoms_angstrom": {"Te241": [0.0, -0.01, 0.01], "Si117": [0.68, -2.02, 1.56], "Si97": [2.07, 0.62, -1.54], "Si92": [-2.03, -0.72, -1.54], "Si112": [-0.68, 2.02, 1.59], "Si110": [-1.25, 3.65, 0.02], "Si109": [-3.66, -1.26, 0.03], "Si82": [1.24, 2.41, -2.77], "Si107": [3.69, 1.21, 0.04], "Si90": [-2.47, 1.21, -2.77], "Ge106": [1.23, -3.72, -0.02], "Si122": [1.26, 2.45, 2.8], "Si127": [2.48, -1.22, 2.81], "Si81": [-1.21, -2.5, -2.81], "Si121": [-1.22, -2.47, 2.83], "Si130": [-2.45, 1.2, 2.86], "Si87": [2.46, -1.29, -2.82]}}, "change of HSE06's formation energy in a cell of twice the area, eV": 0.0}, {"charge": "0", "formation_energy_eV": {"HSE06": 2.34, "HISS": 2.54, "r²SCAN": 2.24}, "in_HSE06": {"net_spin_moment_mu_B": 0, "atoms": [{"atom": "Te241", "bonds_angstrom": {"Si117": 2.643, "Si92": 2.662, "Si97": 2.67, "Si112": 2.687}, "bond_angles_degrees": [106.9, 108.4, 108.8, 109.7, 110.9, 112.1], "iao_charge": 0.27}], "new_bonds_angstrom": {"Si92–Te241": 2.66, "Si97–Te241": 2.67, "Si112–Te241": 2.69, "Si117–Te241": 2.64}, "largest_move_of_a_host_atom_angstrom": {"within 5 Å": 0.34, "beyond": 0.05}, "included_correction_for_periodic_images_eV": 0.0, "near_atoms_angstrom": {"Te241": [0.0, 0.0, 0.0], "Si117": [0.69, -2.02, 1.57], "Si92": [-2.04, -0.72, -1.55], "Si97": [2.09, 0.61, -1.55], "Si112": [-0.7, 2.04, 1.61], "Si110": [-1.25, 3.65, 0.02], "Si109": [-3.65, -1.26, 0.03], "Si82": [1.25, 2.41, -2.76], "Si107": [3.69, 1.21, 0.03], "Si90": [-2.47, 1.21, -2.77], "Ge106": [1.23, -3.72, -0.02], "Si122": [1.26, 2.45, 2.81], "Si127": [2.48, -1.22, 2.81], "Si121": [-1.22, -2.46, 2.83], "Si81": [-1.21, -2.5, -2.81], "Si130": [-2.46, 1.21, 2.86], "Si87": [2.47, -1.29, -2.82]}}, "change of HSE06's formation energy in a cell of twice the area, eV": 0.04, "higher_forms_without_the_electronic_search": {"r²SCAN": [{"eV_higher": 1.14, "net_spin_moment_mu_B": 0, "new_bonds_angstrom": {"Si92–Ge99": 2.49, "Si97–Te241": 2.67, "Si109–Te241": 2.84, "Si112–Te241": 2.59, "Si117–Te241": 2.58}, "broken_bonds_angstrom": {"Ge99–Si109": 3.45}}]}}], "agreement_of_the_functionals": {"formation_energies_of_one_sign": "3 of 3"}, "run_times": ["r²SCAN relaxation in our DFT code (240 atoms): 38 s on 16 vCPUs (AMD EPYC).", "search of the defect's forms with the learned potential PET-MAD, 2 runs (240 atoms): 134 to 305 s each on 16 vCPUs (AMD EPYC, Intel Xeon).", "r²SCAN single point with a search for lower states in our DFT code (240 atoms): 121 s on 16 vCPUs (AMD EPYC).", "r²SCAN rough single points on the proposed forms in our DFT code, 4 runs (240 atoms): 33 to 145 s each on 16 vCPUs (AMD EPYC 9755).", "r²SCAN relaxation in our DFT code, 20 runs (240 atoms): 10 to 23 s each on one H100.", "relaxations with a learned potential, and not DFT, 6 runs (240 atoms): 4 to 9 s each on one shared H100.", "r²SCAN single point with a search for lower states in our DFT code, 6 runs (240 atoms): 12 to 20 s each on one H100.", "HSE06 relaxation in our DFT code, 2 runs (240 to 480 atoms): 15 to 34 s each on one H200.", "HSE06 single point with a search for lower states in our DFT code (240 atoms): 36 s on one H200.", "HSE06 relaxation in our DFT code, 12 runs (240 to 480 atoms): 15 to 66 s each on one H100.", "HSE06 single point with a search for lower states in our DFT code, 9 runs (240 atoms): 36 to 46 s each on one H100.", "HISS single point with a search for lower states in our DFT code, 3 runs (240 atoms): 50 to 53 s each on one H100.", "HISS single point with a search for lower states in our DFT code (240 atoms): 59 s on one H200.", "TASK single point with a search for lower states in our DFT code, 3 runs (240 atoms): 12 to 16 s each on one H100.", "TASK single point with a search for lower states in our DFT code (240 atoms): 140 s on 16 vCPUs (AMD EPYC)."]}